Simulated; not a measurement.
{"subject": "Diffusion of one W adatom on Cu(111) with Ga in a quarter of its top layer", "series": ["Adatoms on Cu(111) with Ga in a quarter of its top layer, in which the adatom changes", "W adatoms on Cu(111), with a solute in a quarter of its top layer, in which the solute changes"], "substrate": "The cell has Cu₆₀Ga₄ and one adatom, in 10.07 × 10.07 Å at 60°, and is 21.7 Å high. It was cut from the fcc crystal (a = 3.561 Å in r²SCAN+rVV10), with close-packed rows along x, and its lowest 32 atoms are held. The added element's arrangement is a chosen model, p(2×2), and wasn't compared with others, such as mixed, clustered or misfitted ones. The clean slab was relaxed in each semilocal method, also from one random shake, which found nothing lower by over 0.02 eV. No other reconstruction was tried, whatever the real face does.", "method": {"r²SCAN+rVV10": "Plane-wave PAW in the DFT code, with a cutoff of 450 eV (the middle of a smooth one), 3 × 3 k-points centred on Γ, Gaussian smearing of 0.15 eV extrapolated to zero, and a dipole correction. Spin is collinear, with a free moment. Each site and saddle is converged to 0.03 eV/Å on DFT's own forces, and each saddle's DFT curvature along its path is negative or nearly zero, unless a doubt says otherwise. Forces had an SCF tolerance of 1e-6 eV an atom, which is looser than the default. Each energy had the default, and the program's search for lower electronic states.", "PBEsol": "Converged in the same way at its own lattice constant (+0.1%), with a cutoff of 420 eV. r²SCAN+rVV10's points didn't give its barriers, so it had a search of its own, from those paths.", "RPBE": "Converged in the same way at its own lattice constant (+3.2%), with a cutoff of 420 eV. Its points began at r²SCAN+rVV10's, and it had no search of its own for other sites or paths.", "search": "The learned potential PET-MAD-S v1.6.0 and then PET-OMat-S v1.0.0, corrected to this case's 38 r²SCAN+rVV10 points, proposed the structures. From 10 unlike places it found 2 sites and traced 2 paths between sites, and 6 exchanges with one surface atom, of which DFT followed the lowest if it came within about 0.6 eV of the hops. Every energy here is DFT's, but which sites a saddle joins, and the stability of each point in other directions, rest on that corrected potential.", "left_out": "The energies have no zero-point or thermal part, and no spin–orbit coupling. The cell is neutral, and the surface has no defects but those named."}, "known_errors": ["No measurement on a strained, capped, alloyed or partly covered metal was compared. Against 87 measured barriers on flat faces, mostly of metals, r²SCAN+rVV10's median error is 26% (0.08 eV), more often too high than too low, which misses our mark of 20%. Between cases that share an adatom or a substrate and differ by over 0.1 eV, it has the right order in 169 of 186 pairs, with a mean error of 47% of the mean difference. The measurements have errors too, and those of different laboratories sometimes differ severalfold. On the 67 that all three have, the median errors are 25% in r²SCAN+rVV10, 26% in PBEsol and 19% in RPBE.", "Against 26 measured adsorption energies of metal atoms, nearly all on metals, r²SCAN+rVV10's median error is 26% (0.53 eV; always guessing the measured median gives 15%), and it binds too strongly in 21. That misses our mark of 10%.", "A harder search from other starts, begun on another potential, was made for 24 random cases of this sort. It changed none of 31 barriers by over 0.03 eV, and 2 more had a value in only one of the searches. Rearranged structures are only met by chance, and it met one over 0.1 eV below the usual search's lowest in 1 of those cases. In one its lowest site was 1.6 eV (20%) higher.", "In 15 random cases on flat metals, two more layers with a finer k-mesh and more vacuum changed barriers by a mean of 0.01 eV (2% of their mean size) and at most 0.03 eV, and adsorption energies by a mean of 0.04 eV (1% or less of their mean size) and at most 0.14 eV. In 1 case the larger cell gave no barrier. In one more the two cells' lowest sites were unlike structures, 2.8 eV apart.", "In 11 random cases on flat metals, a wider cell changed barriers by a mean of 0.01 eV (3% of their mean size) and at most 0.07 eV, and adsorption energies by a mean of 0.04 eV (1% of their mean size) and at most 0.11 eV. In one more the two cells' lowest sites were unlike structures, 1.1 eV apart."], "meanings": "An adsorption energy is from the clean slab and the free atom, and is negative where the atom binds. A barrier for hopping is the highest saddle on the lowest route that was found from the adatom's lowest site to a copy of it, less that site's energy. A structure counts as rearranged, and not as a site, if an atom of the slab has left its place, or if the adatom lies over 2 Å below where it would touch the slab from above (by covalent radii). In an exchange the adatom takes a surface atom's place, and that atom becomes the adatom. Its barrier also counts from the lowest site.", "energies_eV": {"barrier for hopping, in the easiest direction": {"r²SCAN+rVV10": 0.123, "PBEsol": 0.182, "RPBE": 0.122}, "barrier for exchange with a surface atom": {"r²SCAN+rVV10": 0.597, "PBEsol": 0.583, "RPBE": 0.434}, "adsorption energy": {"r²SCAN+rVV10": -3.123, "PBEsol": -3.72, "RPBE": -2.673}, "energy after an exchange, from the adatom's lowest site": {"r²SCAN+rVV10": -2.068}}, "agreement_between_methods": ["The barrier for hopping spans 0.060 eV among these 3 methods, or 42% of their mean size.", "The adsorption energy spans 1.047 eV among these 3 methods, or 33% of their mean size.", "Of the easiest hop and exchange, the easiest hop is lower in r²SCAN+rVV10, PBEsol and RPBE.", "They agree on the sign of each energy that more than one of them gives."], "rates_per_second": {"about": "At 25, 100, 250 and 400 °C, for crossing one copy of that saddle from the site that its barrier counts from, by transition-state theory with no tunnelling or recrossing. Every method takes r²SCAN+rVV10's prefactors, which treat the adatom alone, on a held slab, as a quantum harmonic oscillator. The prefactors haven't been checked against measurements, and an error of 0.1 eV in a barrier changes a rate 49-fold at 25 °C and 5.6-fold at 400 °C.", "hopping, in the easiest direction": {"prefactor": "1.2e12, 1.2e12, 1.2e12, 1.2e12 (from vibrations of 1.4, 2.0 and 3.4 THz at the site, and 2.3 and 3.5 THz across the saddle)", "note": "The barrier is under 3 kT from 250 °C in r²SCAN+rVV10 and RPBE. The motion is then no longer by separate hops, and the rate is only a scale.", "r²SCAN+rVV10": "9.8e9, 2.6e10, 7.7e10, 1.4e11", "PBEsol": "9.9e8, 4.1e9, 2.1e10, 5.1e10", "RPBE": "1.0e10, 2.6e10, 7.8e10, 1.4e11", "fastest_over_slowest": "10, 6.5, 3.8, 2.8"}, "exchange with a surface atom": {"prefactor": "1.2e12, 1.2e12, 1.2e12, 1.2e12 (assumed to be that for hopping in the easiest direction, so these rates may be tenfold off or more)", "r²SCAN+rVV10": "9.5e1, 1.0e4, 2.1e6, 4.0e7", "PBEsol": "1.6e2, 1.6e4, 2.8e6, 5.1e7", "RPBE": "5.4e4, 1.6e6, 7.7e7, 6.6e8", "fastest_over_slowest": "5.7e2, 1.6e2, 37, 17"}}, "routes_in_r²SCAN+rVV10": {"barrier for hopping, in the easiest direction": "Routes of this height span the whole plane. On the corrected potential one of them has 3 moves, of 2.3, 1.0 and 2.3 Å, and advances by (-5.0, 0.0) Å.", "barrier for exchange with a surface atom": "On the corrected potential the Ga atom that is pushed out ends 3.6 Å from where the adatom was."}, "sites_and_saddles_in_r²SCAN+rVV10": {"lowest site": {"place": "a bridge", "nearest_neighbours_A": "2 Cu at 2.45, 1 Ga at 2.70, 1 Cu at 2.77", "height_over_the_clean_slab's_outermost_atom_A": 1.76, "most_displaced_atom_of_the_slab": "Ga, by 0.18 Å", "adatom's_Bader_charge_e": 0.25, "adatom's_Hirshfeld_moment_muB": 3.46, "cell's_moment_muB": 3.07, "change_in_the_work_function_eV": -0.62, "atoms_around_the_adatom_A": "W 0.00 0.00 0.00; Cu -1.36 0.00 -2.04; Cu 1.37 0.00 -2.04; Ga 0.00 2.19 -1.58; Cu 0.00 -2.10 -1.81; Ga -2.54 -2.19 -1.73; Ga 2.54 -2.19 -1.73; Cu -2.53 2.20 -1.94; Cu 2.53 2.20 -1.94; Cu 0.00 -0.71 -4.02"}, "saddle of the hop": {"energy_over_the_lowest_site_eV": 0.123, "place": "0.4 Å from a bridge", "nearest_neighbours_A": "1 Cu at 2.40, 1 Ga at 2.53, 1 Cu at 2.69", "height_over_the_clean_slab's_outermost_atom_A": 1.77, "most_displaced_atom_of_the_slab": "Cu, by 0.24 Å", "adatom's_Bader_charge_e": 0.23, "adatom's_Hirshfeld_moment_muB": 3.51, "cell's_moment_muB": 3.14, "change_in_the_work_function_eV": -0.62, "adatom's_rough_share_of_the_motion_along_the_path": 0.89, "atoms_around_the_adatom_A": "W 0.00 0.00 0.00; Cu -0.37 -1.05 -2.13; Ga 1.03 1.41 -1.83; Cu -1.52 1.25 -1.83; Cu 2.14 -0.87 -1.82; Cu -2.83 -0.90 -1.90; Cu 0.97 -3.10 -1.91; Ga -1.59 -3.12 -1.73; Cu -0.32 3.50 -1.95; Cu -0.30 0.56 -4.01"}, "saddle of the exchange": {"energy_over_the_lowest_site_eV": 0.597, "nearest_neighbours_A": "2 Cu at 2.41, 1 Ga at 2.44", "height_over_the_clean_slab's_outermost_atom_A": 1.46, "most_displaced_atom_of_the_slab": "Ga, by 1.68 Å, with its neighbours 1 Cu at 2.32, 1 Cu at 2.33, 1 W at 2.44 Å", "adatom's_Bader_charge_e": 0.31, "adatom's_Hirshfeld_moment_muB": 2.73, "cell's_moment_muB": 3.2, "change_in_the_work_function_eV": -0.39, "adatom's_rough_share_of_the_motion_along_the_path": 0.4, "atoms_around_the_adatom_A": "W 0.00 0.00 0.00; Cu -1.51 0.66 -1.76; Cu -0.18 -1.64 -1.75; Ga 2.11 1.21 -0.20; Cu 0.02 2.56 -1.47; Cu 2.23 -1.27 -1.47; Cu -2.67 -1.54 -1.61; Cu -0.10 -0.06 -3.69; Cu -2.57 2.87 -1.63; Cu 1.20 -3.66 -1.63"}, "end of the exchange": {"energy_over_the_lowest_site_eV": -2.068, "nearest_neighbours_A": "1 Ga at 2.50, 7 Cu at 2.54, 2 Cu at 2.57", "height_over_the_clean_slab's_outermost_atom_A": -0.2, "most_displaced_atom_of_the_slab": "Ga, by 2.33 Å, with its neighbours 1 W at 2.50, 1 Cu at 2.58, 1 Cu at 2.59 Å", "place": "in the place of the atom that it pushed out", "adatom's_Bader_charge_e": 0.36, "adatom's_Hirshfeld_moment_muB": 0.65, "cell's_moment_muB": 1.29, "change_in_the_work_function_eV": -0.1, "atoms_around_the_adatom_A": "W 0.00 0.00 0.00; Ga 1.14 0.65 2.13; Cu -2.53 0.00 0.06; Cu -1.26 -2.20 0.06; Cu 1.29 -2.19 0.09; Cu -1.25 2.21 0.08; Cu 1.29 -0.73 -2.06; Cu 0.01 1.49 -2.06; Cu -1.28 -0.74 -2.07; Cu 1.27 2.23 0.08; Cu 2.57 -0.01 0.08; Cu 0.01 -2.89 -2.03; Cu -2.50 1.46 -2.03; Cu 2.52 1.46 -2.02"}, "other site 1": {"energy_over_the_lowest_site_eV": 0.004, "place": "a bridge", "nearest_neighbours_A": "2 Cu at 2.45, 1 Cu at 2.70, 1 Ga at 2.75", "height_over_the_clean_slab's_outermost_atom_A": 1.74, "most_displaced_atom_of_the_slab": "Ga, by 0.21 Å", "adatom's_Bader_charge_e": 0.26, "adatom's_Hirshfeld_moment_muB": 3.44, "cell's_moment_muB": 3.02, "change_in_the_work_function_eV": -0.58, "atoms_around_the_adatom_A": "W 0.00 0.00 0.00; Cu 0.57 1.25 -2.03; Cu -0.80 -1.12 -2.02; Cu 1.73 -1.00 -1.82; Ga -1.98 1.14 -1.53; Ga 3.06 1.16 -1.70; Ga 0.52 -3.23 -1.70; Cu -0.74 3.35 -1.92; Cu -3.28 -1.04 -1.92; Cu -0.75 0.43 -3.99"}}, "in_the_other_searches": {"PBEsol": {"lowest site": {"place": "a bridge", "nearest_neighbours_A": "2 Cu at 2.37, 1 Cu at 2.57, 1 Ga at 2.64", "size_of_the_adatom's_moment_muB": 2.1}, "saddle of the easiest hop": {"place": "0.5 Å from a bridge", "nearest_neighbours_A": "1 Cu at 2.32, 1 Ga at 2.48, 1 Cu at 2.55", "size_of_the_adatom's_moment_muB": 2.4}}}, "clean_surface": {"work_function_eV": {"r²SCAN+rVV10": 4.85, "PBEsol": 4.81, "RPBE": 4.5}, "top_layer's_d_band_centre_from_the_Fermi_level_eV": {"r²SCAN+rVV10": {"Cu": -2.8}}}, "free_atom": {"moment_muB": {"r²SCAN+rVV10": 6.0, "PBEsol": 6.0, "RPBE": 6.0}, "note": "Each is that method's lowest state, while the real atom has 4 unpaired electrons (by ASE's table)."}, "notes_on_the_results": {"doubts": ["The methods give the adatom unlike spins at its lowest site, with 3.5 μB in r²SCAN+rVV10, 2.1 μB in PBEsol and 3.1 μB in RPBE."]}, "run_times": ["r²SCAN+rVV10 relaxation of a bulk metal in the DFT code (1 atoms): 8 s on 8 vCPUs (AMD EPYC).", "r²SCAN+rVV10 relaxation of a clean slab (64 atoms): 292 s on 16 vCPUs (AMD EPYC).", "search for sites and paths on the learned potential PET-MAD-S v1.6.0 (65 atoms): 583 s on 8 vCPUs (AMD EPYC).", "r²SCAN+rVV10 single points that steer the search in the DFT code, 13 runs (65 atoms): 11 to 25 s each on one H100.", "search for sites and paths on the learned potential PET-OMat-S v1.0.0, corrected to the DFT points so far, 6 runs (65 atoms): 245 to 458 s each on 8 vCPUs (AMD EPYC, Intel Xeon).", "r²SCAN+rVV10 points that settle a minimum, and its search for lower states, in the DFT code, 3 runs (65 atoms): 33 to 37 s each on one H100.", "r²SCAN+rVV10 points that settle a saddle, and its search for lower states, in the DFT code, 3 runs (65 atoms): 34 to 41 s each on one H100.", "r²SCAN+rVV10 single point of a clean slab, with the search for lower states, in the DFT code (64 atoms): 508 s on 16 vCPUs (AMD EPYC).", "r²SCAN+rVV10 states of a free atom in the DFT code (1 atoms): 31 s on 8 vCPUs (AMD EPYC).", "r²SCAN+rVV10 single points for the adatom's vibrations in the DFT code, 2 runs (65 atoms): 34 to 41 s each on one H100.", "PBEsol relaxation of a bulk metal in the DFT code (1 atoms): 7 s on 8 vCPUs (AMD EPYC).", "PBEsol relaxation of a clean slab, 2 runs (64 atoms): 46 to 357 s each on 16 vCPUs (Intel Xeon).", "PBEsol single point of a clean slab, with the search for lower states, in the DFT code (64 atoms): 435 s on 16 vCPUs (Intel Xeon).", "PBEsol states of a free atom in the DFT code (1 atoms): 13 s on 8 vCPUs (AMD EPYC).", "PBEsol points that settle a minimum, and its search for lower states, in the DFT code, 3 runs (65 atoms): 29 to 34 s each on one H100.", "PBEsol points that settle a saddle, and its search for lower states, in the DFT code, 5 runs (65 atoms): 30 to 65 s each on one H100.", "PBEsol single points that steer the search in the DFT code, 3 runs (65 atoms): 14 to 20 s each on one H100.", "RPBE relaxation of a bulk metal in the DFT code (1 atoms): 6 s on 8 vCPUs (AMD EPYC).", "RPBE relaxation of a clean slab, 2 runs (64 atoms): 30 to 392 s each on 16 vCPUs (AMD EPYC, Intel Xeon).", "RPBE single point of a clean slab, with the search for lower states, in the DFT code (64 atoms): 255 s on 16 vCPUs (AMD EPYC).", "RPBE states of a free atom in the DFT code (1 atoms): 13 s on 8 vCPUs (AMD EPYC).", "RPBE points that settle a minimum, and its search for lower states, in the DFT code, 2 runs (65 atoms): 28 to 29 s each on one H100.", "RPBE points that settle a saddle, and its search for lower states, in the DFT code, 3 runs (65 atoms): 32 to 52 s each on one H100."]}